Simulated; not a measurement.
{"material": "amorphous Tb₂O₃ on 4H-SiC", "family": "amorphous insulators on GaN and silicon carbide", "design": {"channel": "4H-SiC", "host": "Tb", "guest": null, "share": 0.1, "nitrogen": 0}, "what": "one periodic stack of amorphous Tb₂O₃ and 4H-SiC(0001), with two interfaces", "formula": "Tb36C120H24O66Si120", "method": "Quenched from the melt with the learned potential PET-MAD, and partly relaxed in r²SCAN (our DFT code) with the channel's inner planes held. The barriers use this stack's line-up, HSE06 edges for the channel, and dielectric-dependent PBE0 edges for the vibrating glass. The channel is two mirrored halves, whose backs are capped with hydrogen and face each other across a gap.", "check_against_measurements": {"summary": "Barriers for holes were compared with 18 photoemission values from three groups, mostly of simple oxides on GaN. A change of insulator within one group's values was 0.63 eV off, against 1.03 eV for predicting no change, but among the metal oxides alone it was hardly better than predicting no change. Barriers for electrons failed the same check (1.6 eV off, no better than no change), and oxynitrides, the interface's own dipole and the other properties are unchecked.", "properties": {"barrier for holes": {"bar": "missed, with an error in a change of 0.63 eV, where 0.5 was allowed and predicting no change gives 1.03", "least_change_taken_as_resolved": "0.65 eV"}}, "failed": {"barrier for electrons": "an error in a change of 1.63 eV, against a bar of 0.50 and 1.60 for predicting no change"}}, "known_limit": "Against 12 measured cases on GaN and SiC, ten of this method's conduction edges were within about 0.8 eV, as often high as low. MgO's was about 3 eV too low, and that of an oxide of Al and Ti 1.5 eV too high. So a change in the barrier for electrons between insulators was no better than predicting none. Where our DFT code holds a lanthanide's 4f shell in the core, it uses pslibrary's PAW files with an added f projector. That projector was set by agreement with VASP, so a repeat in VASP isn't wholly independent.", "caveats": ["The learned potential treated Tb as Y. DFT has Tb with its 4f shell in the core, so the edges leave out any 4f levels.", "By our own rule, a cell is partly crystallised if its cations' strongest Bragg peak is over half a perfect crystal's. Glassy ones have 0.15 to 0.4 of it, and some lie between.", "The hybrid's gaps of these glasses can miss those of real films by about 2 eV either way. Silica's is 9.9 eV against a measured 8.9 (Afanas'ev and Stesmans, 2000), and MgO's barriers on GaN are 2.3 eV for holes and 0.1 for electrons, against a measured 1.2 and 2.8 (Supardan and colleagues, 2019)."], "caution": "Some of these results are doubtful; see the notes after them.", "quench_ps": 13.8, "partly_crystallised": false, "strongest_bragg_peak_of_the_cations": 0.438, "barriers_ev": {"electrons": -0.797, "holes": 2.82}, "r2scan_gap_at_one_k_point_ev": 1.558, "largest_force_left_ev_angstrom": 0.195, "structure_from_learned_potential": {"lattice_angstrom": [[9.228, 5.328, 0.0], [-9.228, 5.328, 0.0], [0.0, 0.0, 45.256]], "sites_fractional": [["Si", 0.0001, 0.4985, 0.6068], ["Si", 0.1563, 0.8234, 0.6064], ["Si", 0.9981, 0.9973, 0.6058], ["Si", 0.1618, 0.3311, 0.6067], ["Si", 0.3356, 0.6669, 0.6071], ["Si", 0.3248, 0.1617, 0.6043], ["Si", 0.4937, 0.4925, 0.6058], ["Si", 0.6643, 0.8342, 0.6052], ["Si", 0.4921, 0.0024, 0.6058], ["Si", 0.6703, 0.3348, 0.607], ["Si", 0.825, 0.6662, 0.606], ["Si", 0.8259, 0.1609, 0.6057], ["C", 0.1664, 0.6634, 0.5924], ["C", 0.323, 0.9938, 0.5916], ["C", 0.1617, 0.1661, 0.5913], ["C", 0.3297, 0.4971, 0.5924], ["C", 0.498, 0.8356, 0.5922], ["C", 0.4984, 0.3286, 0.5922], ["C", 0.6592, 0.6635, 0.5918], ["C", 0.8319, 0.9979, 0.5914], ["C", 0.6631, 0.1664, 0.5918], ["C", 0.8341, 0.5022, 0.5927], ["C", 0.9941, 0.8295, 0.5918], ["C", 0.995, 0.3303, 0.5925], ["Si", 0.1667, 0.6661, 0.5505], ["Si", 0.3312, 0.9984, 0.55], ["Si", 0.1656, 0.1668, 0.5499], ["Si", 0.3326, 0.4994, 0.5504], ["Si", 0.4995, 0.8337, 0.5503], ["Si", 0.5, 0.3325, 0.5503], ["Si", 0.6653, 0.6661, 0.5501], ["Si", 0.8332, 0.9997, 0.55], ["Si", 0.6661, 0.1669, 0.5502], ["Si", 0.8337, 0.5004, 0.5505], ["Si", 0.999, 0.8326, 0.5501], ["Si", 0.9992, 0.3329, 0.5505], ["C", 0.1667, 0.5, 0.5361], ["C", 0.3333, 0.8333, 0.5361], ["C", 0.1667, 1.0, 0.5361], ["C", 0.3333, 0.3333, 0.5361], ["C", 0.5, 0.6667, 0.5361], ["C", 0.5, 0.1667, 0.5361], ["C", 0.6667, 0.5, 0.5361], ["C", 0.8333, 0.8333, 0.5361], ["C", 0.6667, 1.0, 0.5361], ["C", 0.8333, 0.3333, 0.5361], ["C", 0.0, 0.6667, 0.5361], ["C", 0.0, 0.1667, 0.5361], ["Si", 0.1667, 0.5, 0.4943], ["Si", 0.3333, 0.8333, 0.4943], ["Si", 0.1667, 1.0, 0.4943], ["Si", 0.3333, 0.3333, 0.4943], ["Si", 0.5, 0.6667, 0.4943], ["Si", 0.5, 0.1667, 0.4943], ["Si", 0.6667, 0.5, 0.4943], ["Si", 0.8333, 0.8333, 0.4943], ["Si", 0.6667, 1.0, 0.4943], ["Si", 0.8333, 0.3333, 0.4943], ["Si", 0.0, 0.6667, 0.4943], ["Si", 0.0, 0.1667, 0.4943], ["C", 0.1667, 0.6667, 0.4803], ["C", 0.3333, 0.0, 0.4803], ["C", 0.1667, 0.1667, 0.4803], ["C", 0.3333, 0.5, 0.4803], ["C", 0.5, 0.8333, 0.4803], ["C", 0.5, 0.3333, 0.4803], ["C", 0.6667, 0.6667, 0.4803], ["C", 0.8333, 0.0, 0.4803], ["C", 0.6667, 0.1667, 0.4803], ["C", 0.8333, 0.5, 0.4803], ["C", 0.0, 0.8333, 0.4803], ["C", 0.0, 0.3333, 0.4803], ["Si", 0.1667, 0.6667, 0.4386], ["Si", 0.3333, 0.0, 0.4386], ["Si", 0.1667, 0.1667, 0.4386], ["Si", 0.3333, 0.5, 0.4386], ["Si", 0.5, 0.8333, 0.4386], ["Si", 0.5, 0.3333, 0.4386], ["Si", 0.6667, 0.6667, 0.4386], ["Si", 0.8333, 0.0, 0.4386], ["Si", 0.6667, 0.1667, 0.4386], ["Si", 0.8333, 0.5, 0.4386], ["Si", 0.0, 0.8333, 0.4386], ["Si", 0.0, 0.3333, 0.4386], ["C", 1.0, 0.5, 0.4248], ["C", 0.1667, 0.8333, 0.4248], ["C", 0.0, 0.0, 0.4248], ["C", 0.1667, 0.3333, 0.4248], ["C", 0.3333, 0.6667, 0.4248], ["C", 0.3333, 0.1667, 0.4248], ["C", 0.5, 0.5, 0.4248], ["C", 0.6667, 0.8333, 0.4248], ["C", 0.5, 1.0, 0.4248], ["C", 0.6667, 0.3333, 0.4248], ["C", 0.8333, 0.6667, 0.4248], ["C", 0.8333, 0.1667, 0.4248], ["Si", 1.0, 0.5, 0.383], ["Si", 0.1667, 0.8333, 0.383], ["Si", 0.0, 0.0, 0.383], ["Si", 0.1667, 0.3333, 0.383], ["Si", 0.3333, 0.6667, 0.383], ["Si", 0.3333, 0.1667, 0.383], ["Si", 0.5, 0.5, 0.383], ["Si", 0.6667, 0.8333, 0.383], ["Si", 0.5, 1.0, 0.383], ["Si", 0.6667, 0.3333, 0.383], ["Si", 0.8333, 0.6667, 0.383], ["Si", 0.8333, 0.1667, 0.383], ["C", 0.1667, 0.6667, 0.3691], ["C", 0.3333, 0.0, 0.3691], ["C", 0.1667, 0.1667, 0.3691], ["C", 0.3333, 0.5, 0.3691], ["C", 0.5, 0.8333, 0.3691], ["C", 0.5, 0.3333, 0.3691], ["C", 0.6667, 0.6667, 0.3691], ["C", 0.8333, 0.0, 0.3691], ["C", 0.6667, 0.1667, 0.3691], ["C", 0.8333, 0.5, 0.3691], ["C", 0.0, 0.8333, 0.3691], ["C", 0.0, 0.3333, 0.3691], ["H", 0.1667, 0.6667, 0.3454], ["H", 0.3333, 0.0, 0.3454], ["H", 0.1667, 0.1667, 0.3454], ["H", 0.3333, 0.5, 0.3454], ["H", 0.5, 0.8333, 0.3454], ["H", 0.5, 0.3333, 0.3454], ["H", 0.6667, 0.6667, 0.3454], ["H", 0.8333, 0.0, 0.3454], ["H", 0.6667, 0.1667, 0.3454], ["H", 0.8333, 0.5, 0.3454], ["H", 0.0, 0.8333, 0.3454], ["H", 0.0, 0.3333, 0.3454], ["Si", 0.0041, 0.4997, 0.9995], ["Si", 0.1672, 0.8413, 0.9994], ["Si", 0.0008, 0.0074, 0.0009], ["Si", 0.1723, 0.3405, 0.0008], ["Si", 0.3353, 0.6723, 0.9988], ["Si", 0.3364, 0.1733, 0.9993], ["Si", 0.5074, 0.5083, 0.999], ["Si", 0.6721, 0.8385, 0.001], ["Si", 0.5019, 0.0058, 0.9986], ["Si", 0.6748, 0.3403, 0.9997], ["Si", 0.8391, 0.6715, 0.001], ["Si", 0.8347, 0.1687, 0.0003], ["C", 0.1684, 0.6716, 0.0126], ["C", 0.3362, 0.0054, 0.0132], ["C", 0.171, 0.1727, 0.0141], ["C", 0.3395, 0.5077, 0.0135], ["C", 0.502, 0.8384, 0.0128], ["C", 0.505, 0.3393, 0.0128], ["C", 0.6712, 0.6709, 0.0143], ["C", 0.8345, 0.0046, 0.0151], ["C", 0.6681, 0.17, 0.0134], ["C", 0.8396, 0.5043, 0.0141], ["C", 0.0026, 0.8397, 0.0142], ["C", 0.0023, 0.3346, 0.0142], ["Si", 0.1669, 0.6675, 0.055], ["Si", 0.334, 0.001, 0.0552], ["Si", 0.1676, 0.1677, 0.0556], ["Si", 0.3347, 0.5016, 0.0554], ["Si", 0.4999, 0.8342, 0.0552], ["Si", 0.5007, 0.3344, 0.0551], ["Si", 0.6671, 0.667, 0.0557], ["Si", 0.8335, 0.0008, 0.0561], ["Si", 0.6665, 0.1669, 0.0554], ["Si", 0.8345, 0.5005, 0.0556], ["Si", 0.0005, 0.8344, 0.0557], ["Si", 0.0001, 0.3333, 0.0557], ["C", 0.1667, 0.5, 0.0694], ["C", 0.3333, 0.8333, 0.0694], ["C", 0.1667, 1.0, 0.0694], ["C", 0.3333, 0.3333, 0.0694], ["C", 0.5, 0.6667, 0.0694], ["C", 0.5, 0.1667, 0.0694], ["C", 0.6667, 0.5, 0.0694], ["C", 0.8333, 0.8333, 0.0694], ["C", 0.6667, 1.0, 0.0694], ["C", 0.8333, 0.3333, 0.0694], ["C", 0.0, 0.6667, 0.0694], ["C", 0.0, 0.1667, 0.0694], ["Si", 0.1667, 0.5, 0.1113], ["Si", 0.3333, 0.8333, 0.1113], ["Si", 0.1667, 1.0, 0.1113], ["Si", 0.3333, 0.3333, 0.1113], ["Si", 0.5, 0.6667, 0.1113], ["Si", 0.5, 0.1667, 0.1113], ["Si", 0.6667, 0.5, 0.1113], ["Si", 0.8333, 0.8333, 0.1113], ["Si", 0.6667, 1.0, 0.1113], ["Si", 0.8333, 0.3333, 0.1113], ["Si", 0.0, 0.6667, 0.1113], ["Si", 0.0, 0.1667, 0.1113], ["C", 0.1667, 0.6667, 0.1252], ["C", 0.3333, 0.0, 0.1252], ["C", 0.1667, 0.1667, 0.1252], ["C", 0.3333, 0.5, 0.1252], ["C", 0.5, 0.8333, 0.1252], ["C", 0.5, 0.3333, 0.1252], ["C", 0.6667, 0.6667, 0.1252], ["C", 0.8333, 0.0, 0.1252], ["C", 0.6667, 0.1667, 0.1252], ["C", 0.8333, 0.5, 0.1252], ["C", 0.0, 0.8333, 0.1252], ["C", 0.0, 0.3333, 0.1252], ["Si", 0.1667, 0.6667, 0.1669], ["Si", 0.3333, 0.0, 0.1669], ["Si", 0.1667, 0.1667, 0.1669], ["Si", 0.3333, 0.5, 0.1669], ["Si", 0.5, 0.8333, 0.1669], ["Si", 0.5, 0.3333, 0.1669], ["Si", 0.6667, 0.6667, 0.1669], ["Si", 0.8333, 0.0, 0.1669], ["Si", 0.6667, 0.1667, 0.1669], ["Si", 0.8333, 0.5, 0.1669], ["Si", 0.0, 0.8333, 0.1669], ["Si", 0.0, 0.3333, 0.1669], ["C", 1.0, 0.5, 0.1807], ["C", 0.1667, 0.8333, 0.1807], ["C", 0.0, 0.0, 0.1807], ["C", 0.1667, 0.3333, 0.1807], ["C", 0.3333, 0.6667, 0.1807], ["C", 0.3333, 0.1667, 0.1807], ["C", 0.5, 0.5, 0.1807], ["C", 0.6667, 0.8333, 0.1807], ["C", 0.5, 1.0, 0.1807], ["C", 0.6667, 0.3333, 0.1807], ["C", 0.8333, 0.6667, 0.1807], ["C", 0.8333, 0.1667, 0.1807], ["Si", 1.0, 0.5, 0.2225], ["Si", 0.1667, 0.8333, 0.2225], ["Si", 0.0, 0.0, 0.2225], ["Si", 0.1667, 0.3333, 0.2225], ["Si", 0.3333, 0.6667, 0.2225], ["Si", 0.3333, 0.1667, 0.2225], ["Si", 0.5, 0.5, 0.2225], ["Si", 0.6667, 0.8333, 0.2225], ["Si", 0.5, 1.0, 0.2225], ["Si", 0.6667, 0.3333, 0.2225], ["Si", 0.8333, 0.6667, 0.2225], ["Si", 0.8333, 0.1667, 0.2225], ["C", 0.1667, 0.6667, 0.2365], ["C", 0.3333, 0.0, 0.2365], ["C", 0.1667, 0.1667, 0.2365], ["C", 0.3333, 0.5, 0.2365], ["C", 0.5, 0.8333, 0.2365], ["C", 0.5, 0.3333, 0.2365], ["C", 0.6667, 0.6667, 0.2365], ["C", 0.8333, 0.0, 0.2365], ["C", 0.6667, 0.1667, 0.2365], ["C", 0.8333, 0.5, 0.2365], ["C", 0.0, 0.8333, 0.2365], ["C", 0.0, 0.3333, 0.2365], ["H", 0.1667, 0.6667, 0.2601], ["H", 0.3333, 0.0, 0.2601], ["H", 0.1667, 0.1667, 0.2601], ["H", 0.3333, 0.5, 0.2601], ["H", 0.5, 0.8333, 0.2601], ["H", 0.5, 0.3333, 0.2601], ["H", 0.6667, 0.6667, 0.2601], ["H", 0.8333, 0.0, 0.2601], ["H", 0.6667, 0.1667, 0.2601], ["H", 0.8333, 0.5, 0.2601], ["H", 0.0, 0.8333, 0.2601], ["H", 0.0, 0.3333, 0.2601], ["O", 0.3714, 0.0563, 0.81], ["O", 0.7182, 0.9376, 0.8545], ["Tb", 0.38, 0.0747, 0.7437], ["Tb", 0.6211, 0.4776, 0.7389], ["O", 0.8732, 0.4317, 0.7806], ["Tb", 0.916, 0.6305, 0.8027], ["O", 0.1808, 0.3578, 0.965], ["O", 0.9058, 0.3912, 0.9004], ["O", 0.3577, 0.8549, 0.7577], ["O", 0.4993, 0.7594, 0.81], ["O", 0.9619, 0.4989, 0.7098], ["Tb", 0.1264, 0.6779, 0.7374], ["O", 0.088, 0.3227, 0.7025], ["O", 0.0104, 0.5032, 0.6436], ["Tb", 0.9758, 0.144, 0.672], ["O", 0.8296, 0.1631, 0.9639], ["O", 0.666, 0.8385, 0.6416], ["O", 0.2069, 0.1255, 0.8571], ["O", 0.7331, 0.8503, 0.7609], ["O", 0.0924, 0.6904, 0.909], ["Tb", 0.0236, 0.3695, 0.8041], ["Tb", 0.0015, 0.2936, 0.9321], ["O", 0.8724, 0.1086, 0.902], ["Tb", 0.4902, 0.2844, 0.6675], ["Tb", 0.7192, 0.7117, 0.9324], ["O", 0.8974, 0.6035, 0.8509], ["O", 0.9588, 0.9787, 0.8181], ["O", 0.7812, 0.1733, 0.813], ["Tb", 0.7831, 0.2008, 0.8684], ["O", 0.0489, 0.2919, 0.7627], ["Tb", 0.1384, 0.0424, 0.9315], ["O", 0.5955, 0.1029, 0.9009], ["O", 0.4907, 0.4775, 0.6422], ["O", 0.5025, 0.0112, 0.9613], ["O", 0.8068, 0.6678, 0.6424], ["Tb", 0.4933, 0.7484, 0.742], ["Tb", 0.9171, 0.8557, 0.7328], ["O", 0.0865, 0.793, 0.7043], ["O", 0.3878, 0.0921, 0.6974], ["O", 0.0199, 0.7784, 0.7662], ["Tb", 0.1759, 0.9788, 0.6727], ["O", 0.5551, 0.7635, 0.9125], ["Tb", 0.4939, 0.7503, 0.8663], ["Tb", 0.2403, 0.3568, 0.865], ["O", 0.0429, 0.0293, 0.7037], ["O", 0.009, 0.9992, 0.6418], ["Tb", 0.6724, 0.4876, 0.8622], ["Tb", 0.3871, 0.0645, 0.8634], ["Tb", 0.1889, 0.1205, 0.806], ["Tb", 0.6762, 0.9949, 0.9321], ["Tb", 0.4728, 0.5357, 0.8059], ["O", 0.0304, 0.3427, 0.8529], ["Tb", 0.2467, 0.3543, 0.7359], ["Tb", 0.8904, 0.5407, 0.9321], ["Tb", 0.9375, 0.9873, 0.8691], ["O", 0.1962, 0.2786, 0.9114], ["Tb", 0.6186, 0.981, 0.6701], ["O", 0.9986, 0.0202, 0.9656], ["Tb", 0.8955, 0.293, 0.7302], ["O", 0.683, 0.844, 0.9652], ["O", 0.5664, 0.7915, 0.6987], ["O", 0.167, 0.857, 0.9632], ["O", 0.9213, 0.8632, 0.9068], ["O", 0.3107, 0.1559, 0.6405], ["O", 0.1517, 0.3304, 0.6432], ["O", 0.6891, 0.3464, 0.9637], ["O", 0.4829, 0.0162, 0.6413], ["O", 0.1254, 0.6187, 0.8133], ["Tb", 0.329, 0.8242, 0.8071], ["O", 0.5915, 0.2612, 0.7529], ["O", 0.4649, 0.533, 0.7581], ["O", 0.1302, 0.8018, 0.6425], ["O", 0.2784, 0.5647, 0.8889], ["O", 0.7854, 0.1129, 0.7023], ["O", 0.3378, 0.1762, 0.9628], ["O", 0.8431, 0.6698, 0.9649], ["O", 0.3315, 0.6755, 0.962], ["O", 0.0037, 0.4823, 0.9635], ["O", 0.5173, 0.524, 0.9625], ["O", 0.4708, 0.4138, 0.7043], ["Tb", 0.9339, 0.6196, 0.6726], ["Tb", 0.6214, 0.6579, 0.6712], ["O", 0.3187, 0.0306, 0.9101], ["O", 0.8118, 0.1416, 0.6416], ["O", 0.7702, 0.6497, 0.7079], ["Tb", 0.1849, 0.5134, 0.673], ["Tb", 0.0844, 0.5796, 0.8692], ["Tb", 0.2906, 0.822, 0.9307], ["O", 0.6835, 0.3472, 0.6432], ["O", 0.4908, 0.5368, 0.8556], ["O", 0.2607, 0.1736, 0.7598], ["O", 0.3457, 0.8406, 0.8572], ["Tb", 0.6467, 0.2711, 0.8], ["O", 0.6602, 0.4946, 0.8053], ["O", 0.3453, 0.6642, 0.643], ["O", 0.2714, 0.5918, 0.7235], ["Tb", 0.5218, 0.2173, 0.9331], ["Tb", 0.3488, 0.5128, 0.9339], ["Tb", 0.751, 0.9515, 0.8046], ["O", 0.6694, 0.4918, 0.9102], ["O", 0.2516, 0.3552, 0.8137], ["O", 0.6079, 0.2636, 0.8509]]}, "structure_after_r2scan": {"lattice_angstrom": [[9.228, 5.328, 0.0], [-9.228, 5.328, 0.0], [0.0, 0.0, 45.256]], "sites_fractional": [["Si", 0.0016, 0.4969, 0.606], ["Si", 0.1567, 0.822, 0.6056], ["Si", 0.9992, 0.996, 0.6051], ["Si", 0.1609, 0.3287, 0.6061], ["Si", 0.3359, 0.6667, 0.607], ["Si", 0.3247, 0.161, 0.604], ["Si", 0.4933, 0.491, 0.6059], ["Si", 0.6654, 0.8334, 0.6051], ["Si", 0.4932, 0.004, 0.6053], ["Si", 0.6735, 0.3359, 0.6063], ["Si", 0.8269, 0.6661, 0.6054], ["Si", 0.8251, 0.1593, 0.6054], ["C", 0.1673, 0.6627, 0.592], ["C", 0.3232, 0.9932, 0.5915], ["C", 0.1625, 0.1653, 0.591], ["C", 0.3297, 0.4963, 0.5926], ["C", 0.4989, 0.836, 0.5925], ["C", 0.4991, 0.3279, 0.5924], ["C", 0.6594, 0.6623, 0.592], ["C", 0.8326, 0.997, 0.5914], ["C", 0.664, 0.1665, 0.5914], ["C", 0.8362, 0.5027, 0.5923], ["C", 0.9951, 0.8288, 0.5913], ["C", 0.9944, 0.3282, 0.5922], ["Si", 0.1671, 0.666, 0.5502], ["Si", 0.3311, 0.9982, 0.5499], ["Si", 0.1657, 0.1667, 0.5497], ["Si", 0.3325, 0.4993, 0.5504], ["Si", 0.4996, 0.8339, 0.5504], ["Si", 0.5001, 0.3322, 0.5502], ["Si", 0.6652, 0.6658, 0.5501], ["Si", 0.8333, 0.9994, 0.5499], ["Si", 0.6663, 0.1669, 0.55], ["Si", 0.8342, 0.5006, 0.5502], ["Si", 0.9991, 0.8324, 0.5498], ["Si", 0.9989, 0.3323, 0.5503], ["C", 0.1667, 0.5, 0.5361], ["C", 0.3333, 0.8333, 0.5361], ["C", 0.1667, 1.0, 0.5361], ["C", 0.3333, 0.3333, 0.5361], ["C", 0.5, 0.6667, 0.5361], ["C", 0.5, 0.1667, 0.5361], ["C", 0.6667, 0.5, 0.5361], ["C", 0.8333, 0.8333, 0.5361], ["C", 0.6667, 1.0, 0.5361], ["C", 0.8333, 0.3333, 0.5361], ["C", 0.0, 0.6667, 0.5361], ["C", 0.0, 0.1667, 0.5361], ["Si", 0.1667, 0.5, 0.4943], ["Si", 0.3333, 0.8333, 0.4943], ["Si", 0.1667, 1.0, 0.4943], ["Si", 0.3333, 0.3333, 0.4943], ["Si", 0.5, 0.6667, 0.4943], ["Si", 0.5, 0.1667, 0.4943], ["Si", 0.6667, 0.5, 0.4943], ["Si", 0.8333, 0.8333, 0.4943], ["Si", 0.6667, 1.0, 0.4943], ["Si", 0.8333, 0.3333, 0.4943], ["Si", 0.0, 0.6667, 0.4943], ["Si", 0.0, 0.1667, 0.4943], ["C", 0.1667, 0.6667, 0.4803], ["C", 0.3333, 0.0, 0.4803], ["C", 0.1667, 0.1667, 0.4803], ["C", 0.3333, 0.5, 0.4803], ["C", 0.5, 0.8333, 0.4803], ["C", 0.5, 0.3333, 0.4803], ["C", 0.6667, 0.6667, 0.4803], ["C", 0.8333, 0.0, 0.4803], ["C", 0.6667, 0.1667, 0.4803], ["C", 0.8333, 0.5, 0.4803], ["C", 0.0, 0.8333, 0.4803], ["C", 0.0, 0.3333, 0.4803], ["Si", 0.1667, 0.6667, 0.4386], ["Si", 0.3333, 0.0, 0.4386], ["Si", 0.1667, 0.1667, 0.4386], ["Si", 0.3333, 0.5, 0.4386], ["Si", 0.5, 0.8333, 0.4386], ["Si", 0.5, 0.3333, 0.4386], ["Si", 0.6667, 0.6667, 0.4386], ["Si", 0.8333, 0.0, 0.4386], ["Si", 0.6667, 0.1667, 0.4386], ["Si", 0.8333, 0.5, 0.4386], ["Si", 0.0, 0.8333, 0.4386], ["Si", 0.0, 0.3333, 0.4386], ["C", 1.0, 0.5, 0.4248], ["C", 0.1667, 0.8333, 0.4248], ["C", 0.0, 0.0, 0.4248], ["C", 0.1667, 0.3333, 0.4248], ["C", 0.3333, 0.6667, 0.4248], ["C", 0.3333, 0.1667, 0.4248], ["C", 0.5, 0.5, 0.4248], ["C", 0.6667, 0.8333, 0.4248], ["C", 0.5, 1.0, 0.4248], ["C", 0.6667, 0.3333, 0.4248], ["C", 0.8333, 0.6667, 0.4248], ["C", 0.8333, 0.1667, 0.4248], ["Si", 1.0, 0.5, 0.383], ["Si", 0.1667, 0.8333, 0.383], ["Si", 0.0, 0.0, 0.383], ["Si", 0.1667, 0.3333, 0.383], ["Si", 0.3333, 0.6667, 0.383], ["Si", 0.3333, 0.1667, 0.383], ["Si", 0.5, 0.5, 0.383], ["Si", 0.6667, 0.8333, 0.383], ["Si", 0.5, 1.0, 0.383], ["Si", 0.6667, 0.3333, 0.383], ["Si", 0.8333, 0.6667, 0.383], ["Si", 0.8333, 0.1667, 0.383], ["C", 0.1667, 0.6667, 0.3691], ["C", 0.3333, 0.0, 0.3691], ["C", 0.1667, 0.1667, 0.3691], ["C", 0.3333, 0.5, 0.3691], ["C", 0.5, 0.8333, 0.3691], ["C", 0.5, 0.3333, 0.3691], ["C", 0.6667, 0.6667, 0.3691], ["C", 0.8333, 0.0, 0.3691], ["C", 0.6667, 0.1667, 0.3691], ["C", 0.8333, 0.5, 0.3691], ["C", 0.0, 0.8333, 0.3691], ["C", 0.0, 0.3333, 0.3691], ["H", 0.1667, 0.6667, 0.3454], ["H", 0.3333, 0.0, 0.3454], ["H", 0.1667, 0.1667, 0.3454], ["H", 0.3333, 0.5, 0.3454], ["H", 0.5, 0.8333, 0.3454], ["H", 0.5, 0.3333, 0.3454], ["H", 0.6667, 0.6667, 0.3454], ["H", 0.8333, 0.0, 0.3454], ["H", 0.6667, 0.1667, 0.3454], ["H", 0.8333, 0.5, 0.3454], ["H", 0.0, 0.8333, 0.3454], ["H", 0.0, 0.3333, 0.3454], ["Si", 0.0041, 0.497, 0.9996], ["Si", 0.1664, 0.838, 0.9997], ["Si", 0.9992, 0.0055, 0.0009], ["Si", 0.1719, 0.3372, 0.0001], ["Si", 0.3355, 0.6715, 0.9999], ["Si", 0.3352, 0.1702, 0.9992], ["Si", 0.5073, 0.5052, 0.9992], ["Si", 0.6718, 0.8351, 0.0013], ["Si", 0.5013, 0.0042, 0.9993], ["Si", 0.6744, 0.3379, 0.9998], ["Si", 0.839, 0.6691, 0.0008], ["Si", 0.8331, 0.1659, 0.0006], ["C", 0.1677, 0.6694, 0.0129], ["C", 0.3351, 0.0029, 0.0132], ["C", 0.1704, 0.1705, 0.0138], ["C", 0.3386, 0.5052, 0.0131], ["C", 0.5027, 0.8372, 0.0131], ["C", 0.5042, 0.3365, 0.0126], ["C", 0.6712, 0.6682, 0.0142], ["C", 0.8335, 0.0022, 0.0152], ["C", 0.6678, 0.1686, 0.0137], ["C", 0.8394, 0.5023, 0.0138], ["C", 0.002, 0.8379, 0.014], ["C", 0.0025, 0.332, 0.0139], ["Si", 0.1665, 0.667, 0.0552], ["Si", 0.3337, 0.0005, 0.0553], ["Si", 0.1674, 0.1673, 0.0555], ["Si", 0.3344, 0.5009, 0.0553], ["Si", 0.5002, 0.8342, 0.0554], ["Si", 0.5006, 0.3338, 0.0551], ["Si", 0.6672, 0.6665, 0.0558], ["Si", 0.8333, 0.0004, 0.0562], ["Si", 0.6665, 0.1667, 0.0555], ["Si", 0.8345, 0.5001, 0.0556], ["Si", 0.0003, 0.8341, 0.0556], ["Si", 0.0002, 0.3327, 0.0556], ["C", 0.1667, 0.5, 0.0694], ["C", 0.3333, 0.8333, 0.0694], ["C", 0.1667, 1.0, 0.0694], ["C", 0.3333, 0.3333, 0.0694], ["C", 0.5, 0.6667, 0.0694], ["C", 0.5, 0.1667, 0.0694], ["C", 0.6667, 0.5, 0.0694], ["C", 0.8333, 0.8333, 0.0694], ["C", 0.6667, 1.0, 0.0694], ["C", 0.8333, 0.3333, 0.0694], ["C", 0.0, 0.6667, 0.0694], ["C", 0.0, 0.1667, 0.0694], ["Si", 0.1667, 0.5, 0.1113], ["Si", 0.3333, 0.8333, 0.1113], ["Si", 0.1667, 1.0, 0.1113], ["Si", 0.3333, 0.3333, 0.1113], ["Si", 0.5, 0.6667, 0.1113], ["Si", 0.5, 0.1667, 0.1113], ["Si", 0.6667, 0.5, 0.1113], ["Si", 0.8333, 0.8333, 0.1113], ["Si", 0.6667, 1.0, 0.1113], ["Si", 0.8333, 0.3333, 0.1113], ["Si", 0.0, 0.6667, 0.1113], ["Si", 0.0, 0.1667, 0.1113], ["C", 0.1667, 0.6667, 0.1252], ["C", 0.3333, 0.0, 0.1252], ["C", 0.1667, 0.1667, 0.1252], ["C", 0.3333, 0.5, 0.1252], ["C", 0.5, 0.8333, 0.1252], ["C", 0.5, 0.3333, 0.1252], ["C", 0.6667, 0.6667, 0.1252], ["C", 0.8333, 0.0, 0.1252], ["C", 0.6667, 0.1667, 0.1252], ["C", 0.8333, 0.5, 0.1252], ["C", 0.0, 0.8333, 0.1252], ["C", 0.0, 0.3333, 0.1252], ["Si", 0.1667, 0.6667, 0.1669], ["Si", 0.3333, 0.0, 0.1669], ["Si", 0.1667, 0.1667, 0.1669], ["Si", 0.3333, 0.5, 0.1669], ["Si", 0.5, 0.8333, 0.1669], ["Si", 0.5, 0.3333, 0.1669], ["Si", 0.6667, 0.6667, 0.1669], ["Si", 0.8333, 0.0, 0.1669], ["Si", 0.6667, 0.1667, 0.1669], ["Si", 0.8333, 0.5, 0.1669], ["Si", 0.0, 0.8333, 0.1669], ["Si", 0.0, 0.3333, 0.1669], ["C", 1.0, 0.5, 0.1807], ["C", 0.1667, 0.8333, 0.1807], ["C", 0.0, 0.0, 0.1807], ["C", 0.1667, 0.3333, 0.1807], ["C", 0.3333, 0.6667, 0.1807], ["C", 0.3333, 0.1667, 0.1807], ["C", 0.5, 0.5, 0.1807], ["C", 0.6667, 0.8333, 0.1807], ["C", 0.5, 1.0, 0.1807], ["C", 0.6667, 0.3333, 0.1807], ["C", 0.8333, 0.6667, 0.1807], ["C", 0.8333, 0.1667, 0.1807], ["Si", 1.0, 0.5, 0.2225], ["Si", 0.1667, 0.8333, 0.2225], ["Si", 0.0, 0.0, 0.2225], ["Si", 0.1667, 0.3333, 0.2225], ["Si", 0.3333, 0.6667, 0.2225], ["Si", 0.3333, 0.1667, 0.2225], ["Si", 0.5, 0.5, 0.2225], ["Si", 0.6667, 0.8333, 0.2225], ["Si", 0.5, 1.0, 0.2225], ["Si", 0.6667, 0.3333, 0.2225], ["Si", 0.8333, 0.6667, 0.2225], ["Si", 0.8333, 0.1667, 0.2225], ["C", 0.1667, 0.6667, 0.2365], ["C", 0.3333, 0.0, 0.2365], ["C", 0.1667, 0.1667, 0.2365], ["C", 0.3333, 0.5, 0.2365], ["C", 0.5, 0.8333, 0.2365], ["C", 0.5, 0.3333, 0.2365], ["C", 0.6667, 0.6667, 0.2365], ["C", 0.8333, 0.0, 0.2365], ["C", 0.6667, 0.1667, 0.2365], ["C", 0.8333, 0.5, 0.2365], ["C", 0.0, 0.8333, 0.2365], ["C", 0.0, 0.3333, 0.2365], ["H", 0.1667, 0.6667, 0.2601], ["H", 0.3333, 0.0, 0.2601], ["H", 0.1667, 0.1667, 0.2601], ["H", 0.3333, 0.5, 0.2601], ["H", 0.5, 0.8333, 0.2601], ["H", 0.5, 0.3333, 0.2601], ["H", 0.6667, 0.6667, 0.2601], ["H", 0.8333, 0.0, 0.2601], ["H", 0.6667, 0.1667, 0.2601], ["H", 0.8333, 0.5, 0.2601], ["H", 0.0, 0.8333, 0.2601], ["H", 0.0, 0.3333, 0.2601], ["O", 0.3882, 0.0441, 0.8083], ["O", 0.7233, 0.9216, 0.8549], ["Tb", 0.39, 0.0586, 0.7425], ["Tb", 0.6257, 0.4639, 0.7379], ["O", 0.8816, 0.4125, 0.7795], ["Tb", 0.9234, 0.6088, 0.8023], ["O", 0.1831, 0.3507, 0.9636], ["O", 0.9045, 0.3771, 0.8995], ["O", 0.3688, 0.8397, 0.7569], ["O", 0.5017, 0.7433, 0.8103], ["O", 0.9749, 0.4907, 0.7083], ["Tb", 0.1353, 0.6657, 0.737], ["O", 0.0884, 0.3075, 0.7023], ["O", 0.0149, 0.4983, 0.6427], ["Tb", 0.9692, 0.133, 0.6709], ["O", 0.8238, 0.1568, 0.964], ["O", 0.6686, 0.8366, 0.6417], ["O", 0.2297, 0.117, 0.8547], ["O", 0.7398, 0.8231, 0.7625], ["O", 0.0977, 0.6748, 0.9089], ["Tb", 0.0273, 0.345, 0.8044], ["Tb", 0.9977, 0.2736, 0.932], ["O", 0.8533, 0.0875, 0.9034], ["Tb", 0.4961, 0.2729, 0.6661], ["Tb", 0.7182, 0.7035, 0.932], ["O", 0.9038, 0.5846, 0.8504], ["O", 0.9691, 0.9798, 0.8192], ["O", 0.7823, 0.1564, 0.8128], ["Tb", 0.7795, 0.1831, 0.8683], ["O", 0.0515, 0.2665, 0.7627], ["Tb", 0.1299, 0.0173, 0.9325], ["O", 0.5864, 0.0886, 0.8999], ["O", 0.4898, 0.4736, 0.6423], ["O", 0.4997, 0.0097, 0.9618], ["O", 0.812, 0.668, 0.6419], ["Tb", 0.4999, 0.733, 0.742], ["Tb", 0.9288, 0.842, 0.7335], ["O", 0.0955, 0.7862, 0.7049], ["O", 0.3943, 0.0776, 0.6964], ["O", 0.0421, 0.7718, 0.7684], ["Tb", 0.1776, 0.9735, 0.6719], ["O", 0.5435, 0.7504, 0.9135], ["Tb", 0.4966, 0.735, 0.8662], ["Tb", 0.2486, 0.3371, 0.8649], ["O", 0.0354, 0.0126, 0.7028], ["O", 0.0111, 0.9947, 0.6411], ["Tb", 0.6785, 0.4741, 0.8621], ["Tb", 0.3968, 0.0504, 0.8638], ["Tb", 0.1978, 0.1058, 0.8049], ["Tb", 0.6656, 0.9842, 0.9336], ["Tb", 0.4798, 0.5221, 0.8054], ["O", 0.0299, 0.3075, 0.8536], ["Tb", 0.2512, 0.3364, 0.7347], ["Tb", 0.8907, 0.531, 0.9322], ["Tb", 0.9542, 0.9996, 0.8711], ["O", 0.1555, 0.2178, 0.9074], ["Tb", 0.6101, 0.9721, 0.6698], ["O", 0.9925, 0.0184, 0.9654], ["Tb", 0.9011, 0.2837, 0.7305], ["O", 0.6803, 0.834, 0.9653], ["O", 0.5673, 0.782, 0.6986], ["O", 0.1648, 0.8486, 0.9632], ["O", 0.9197, 0.8473, 0.9053], ["O", 0.3092, 0.155, 0.6403], ["O", 0.1479, 0.3227, 0.6426], ["O", 0.6893, 0.3421, 0.9636], ["O", 0.4851, 0.0254, 0.6409], ["O", 0.1297, 0.5939, 0.8141], ["Tb", 0.3307, 0.8061, 0.8065], ["O", 0.6015, 0.248, 0.7514], ["O", 0.4679, 0.5144, 0.7577], ["O", 0.1292, 0.7967, 0.6419], ["O", 0.278, 0.5384, 0.8888], ["O", 0.7796, 0.106, 0.7021], ["O", 0.3347, 0.1703, 0.9626], ["O", 0.8449, 0.6665, 0.9645], ["O", 0.3342, 0.6773, 0.963], ["O", 0.0066, 0.478, 0.9634], ["O", 0.5186, 0.5187, 0.9624], ["O", 0.4723, 0.3972, 0.7041], ["Tb", 0.9393, 0.6136, 0.6712], ["Tb", 0.6286, 0.6534, 0.6704], ["O", 0.3172, 0.0197, 0.9099], ["O", 0.806, 0.1369, 0.6412], ["O", 0.7774, 0.6396, 0.7078], ["Tb", 0.1861, 0.5032, 0.6723], ["Tb", 0.0866, 0.5581, 0.8695], ["Tb", 0.2937, 0.8188, 0.9309], ["O", 0.6935, 0.3532, 0.6425], ["O", 0.4985, 0.525, 0.8555], ["O", 0.2677, 0.1555, 0.7583], ["O", 0.347, 0.8225, 0.8567], ["Tb", 0.6463, 0.2519, 0.7993], ["O", 0.667, 0.4784, 0.8051], ["O", 0.3459, 0.6658, 0.6432], ["O", 0.2772, 0.5736, 0.7242], ["Tb", 0.5186, 0.2144, 0.9333], ["Tb", 0.3534, 0.5219, 0.9356], ["Tb", 0.7574, 0.9366, 0.8054], ["O", 0.6651, 0.477, 0.9102], ["O", 0.2583, 0.3405, 0.8134], ["O", 0.6128, 0.2515, 0.8504]]}, "definitions": "The barrier for holes is the channel's valence edge less the insulator's, and that for electrons is the insulator's conduction edge less the channel's. By our own rule, the glass's valence edge passes over one filled level for every 20 anions, which in oxides usually puts it 0.2 to 0.7 eV under the highest, and with nitrogen can put it further. Its conduction edge passes over up to as many empty levels that are spread over fewer than ten atoms.", "notes_on_the_results": {"caveats": ["Half or more of this design's stacks partly crystallised, so its mean barriers aren't those of a wholly amorphous insulator."]}, "run_times": ["r²SCAN and HSE06 on the channel's crystal in our DFT code (8 atoms): 8 s on 16 vCPUs (Intel Xeon).", "melt, quench and vibrations of the glass with PET-MAD, 6 runs (95 atoms): 2,027 to 2,539 s each on 4 vCPUs (AMD EPYC).", "r²SCAN relaxation of the glass in our DFT code, 6 runs (95 atoms): 109 to 561 s each on 16 vCPUs (AMD EPYC, Intel Xeon).", "levels of the glass in our DFT code, once with HSE06 and twice with dielectric-dependent PBE0, 6 runs (95 atoms): 208 to 405 s each on 16 vCPUs (AMD EPYC).", "melt and quench of the insulator on the channel with PET-MAD, 10 runs (270 atoms): 824 to 5,492 s each on 16 vCPUs (AMD EPYC, Intel Xeon).", "r²SCAN relaxation of the stack in our DFT code, 10 runs (366 atoms): 248 to 428 s each on 16 vCPUs (AMD EPYC, Intel Xeon)."]}